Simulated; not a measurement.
{"formula": "WNi12Sn3", "space_group": "P4/mmm", "property": "optical response and colour of a metal", "method": {"name": "r²SCAN", "program": "dft", "known_error": "In our tests on 21 metals, its reflectance near 633 nm missed the measured one by 4 percentage points in the median, but by 19 to 28 in copper, TiN and AuAl₂, and in an earlier test by 38 in VN."}, "notes": ["The spectrum is that of independent particles, without local fields or spin–orbit coupling. The free electrons' damping isn't calculated, but taken as 0.1 eV. The transitions between bands are smeared by 0.1 eV, and their lifetimes, which would smooth peaks and dips, are left out.", "A reflectance is a flat surface's at normal incidence, and the colour is that of its mirror reflection in daylight. They and ε are means over polarisations. The film is free-standing and has that mean ε, and the sunlight is AM1.5G. The sphere is far smaller than the wavelength, and a value for a range is a mean over photon energy.", "The lowest plasmon is taken as the first energy at which ε₁ rises through zero with an ε₂ under 2, or under 5 if that zero is sharp. The strongest peak of energy loss can lie far higher. Over 8 eV ε₁ often grazes zero, so the plasmon can be many eV wide, and another zero could have counted. Its energy hasn't been tested against measurement."], "structure": {"cell": {"a": 3.671, "c": 14.625}, "sites": [["W", "1a", 0, 0, 0], ["Ni", "1c", 0.5, 0.5, 0], ["Ni", "1d", 0.5, 0.5, 0.5], ["Ni", "2h", 0.5, 0.5, 0.244], ["Ni", "4i", 0, 0.5, 0.1163], ["Ni", "4i", 0, 0.5, 0.373], ["Sn", "1b", 0, 0, 0.5], ["Sn", "2g", 0, 0, 0.2488]], "relaxed_in": "r²SCAN", "starting_structure": "a calculated one from the Alexandria database"}, "values": {"unscreened_plasma_energy_of_free_electrons_eV": 2.28, "least_unscreened_plasma_energy_over_polarisations_eV": 1.45, "polarisation_of_plasmon_and_onset": "across c", "lowest_plasmon_eV": 16.69, "interband_onset_eV": null, "reflectance_percent": {"450 nm": 56, "550 nm": 59, "633 nm": 64, "650 nm": 65}, "permittivity_at_633_nm": {"ε1": -8.9, "ε2": 24}, "interband_ε2": {"0.5 eV": 53, "0.75 eV": 60, "1 eV": 64, "1.25 eV": 56, "1.5 eV": 44, "2 eV": 22, "3 eV": 13, "5 eV": 9.0}, "plasmonic_quality_−ε1/ε2_at_633_nm": 0.37, "colour_CIELAB": {"L*": 82, "a*": 1, "b*": 3, "C*": 3}, "sunlight_absorbed_by_an_opaque_piece_percent": 37, "daylight_through_a_10_nm_film_percent": 20, "width_of_hyperbolic_range_eV": 0.0, "absorption_of_a_small_sphere_in_water_um2_per_um3": {"400 to 700 nm": 15, "700 to 1350 nm": 3.1}, "mean_interband_ε2_from_800_to_2500_nm": 57}, "ground_state": {"method": "r²SCAN", "program": "dft", "energy_above_hull_meV_per_atom": 24, "magnetic_order": "none"}, "notes_on_the_results": {"notes": ["The free electrons' plasma energy is 2.28 eV (2.6 across c and 1.4 along c). The plasmon is given for light polarised across c, where the crystal conducts best. That polarisation's ε₁ first rises through zero at 0.36 eV, but with an ε₂ of 51 that is too damped to count as a plasmon. The lowest zero that is sharp, or has little loss, is the plasmon at 16.69 eV.", "Up to 8 eV, the mean ε₂ of the transitions between bands has a local peak of 64 at 1.0 eV. For light polarised across c, the ε₂ of the transitions between bands is already over 1 at 0.3 eV, the lowest energy that is looked at, so no onset is given. A clear window, in which it stays under 1 just above the plasmon, is looked for only where the plasmon lies under 5 eV.", "At 633 nm, depending on the polarisation, it reflects 66% across c and 61% along c, a contrast of 4 points by the unrounded values.", "The absorption of a small sphere of it in water has no strong, clear peak between 0.5 and 5 eV, but rises to 53 μm² per μm³ by 5 eV. The sphere's plasmon needs ε₁ near −3.5 and a small ε₂.", "From 3.27 eV to 3.46 eV, ε₁ is negative for one polarisation and positive for another, and that is the widest of several such stretches. But to count as hyperbolic it has to be larger in size than ε₂ in both, and no such range is 0.05 eV wide. Within that stretch it comes nearest at 3.40 eV, where ε is −2.0 + 11i across c and 0.61 + 14i along c."]}, "run_times": {"this_property": ["r²SCAN single point with independent-particle optics (16 atoms, 288 k-points, 267 bands, k·p interpolation between the k-points): 2.8 min on 4 vCPUs (AMD EPYC)."]}}